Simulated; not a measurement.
{"formula": "Cs2PoOF4", "space_group": "Cmcm", "property": "relaxed structure and formation energy", "method": {"name": "r²SCAN", "program": "our DFT code", "known_error": "On oxides and halides in our tests, it missed measured formation enthalpies by 0.07 eV per atom and volumes by 1% on average."}, "notes": ["A learned potential took the relaxation's first steps, and DFT finished it. No distortion of lower symmetry was looked for, except any that an order of spins or orbitals brings, so the crystal may be unstable against one.", "The values with spin–orbit coupling rest on a further run, with no atom moved. All the others leave it out. In our tests on six compounds, our DFT code and VASP differed by 0.01 eV per atom on average in the coupling's effect on the formation energy.", "The hull is built from a list of measured and predicted phases of these elements, in the same method. Most of those were relaxed by a learned potential and then loosely by DFT, which in a few left the potential's cell as it was.", "Without spin–orbit coupling, which lowers free atoms of Tl, Pb, Bi and Po, the cohesive energy is too high.", "The density takes Po's mass number as 209.", "A label such as Cs1 counts that element's sites, in the structure's order.", "Our list of phases has no other structure of this formula, so none was compared.", "Nearly all the compounds of Po from which the hull is built are copies of like elements' compounds, so a missing competing phase is likelier than usual.", "Polonium has no stable isotope, so this crystal is radioactive.", "Without spin–orbit coupling, the gap in r²SCAN of a compound of Pb, Bi or Po can be far wider than the real one, as it is in PbTe and Bi₂Te₃.", "With spin–orbit coupling a gap in r²SCAN is usually too narrow, so it needn't be nearer the real one than the gap without."], "values": {"formation_energy_eV_per_atom": -2.454, "energy_above_hull_meV_per_atom": 9, "cohesive_energy_eV_per_atom": 3.69, "band_gap_eV": 5.28, "gap_is_direct": false, "least_direct_gap_eV": 5.31, "density_g_per_cm3": 5.16, "volume_Å3_per_atom": 22.79, "magnetic_order": "none", "formation_energy_with_spin_orbit_eV_per_atom": -2.377, "band_gap_with_spin_orbit_eV": 4.67, "least_direct_gap_with_spin_orbit_eV": 4.67, "dimensions_of_bonding": 3, "is_polar": false, "nearest_neighbours_Å": {"Po–O": 1.9, "Po–F": 2.17, "Cs–F": 2.92}, "neighbours": {"Cs1": "8 F (4 at 2.92 and 4 at 3.43 Å) and 1 O at 2.98 Å", "Cs2": "8 F (4 at 3.24 and 4 at 3.30 Å) and 4 O (2 at 3.45 and 2 at 3.62 Å) [distorted CsF₈O₄ cuboctahedron]", "Po": "1 O at 1.90 Å and 4 F at 2.17 Å [PoOF₄ square pyramid]", "O": "1 Po at 1.90 Å and 5 Cs (1 at 2.98, 2 at 3.45 and 2 at 3.62 Å)", "F": "1 Po at 2.17 Å and 4 Cs at 2.92 to 3.43 Å"}, "lowest_mixture_of_other_formulas": [{"formula": "Cs3PoF7", "space_group": "Cm", "share_of_atoms": 0.688, "formation_energy_eV_per_atom": -2.766, "structure_is_by_analogy": true}, {"formula": "PoO2", "space_group": "Pbca", "share_of_atoms": 0.188, "formation_energy_eV_per_atom": -1.09, "structure_is_by_analogy": true}, {"formula": "CsF", "space_group": "Fm-3m", "share_of_atoms": 0.125, "formation_energy_eV_per_atom": -2.856, "structure_is_from": "the Materials Project"}], "energy_above_that_mixture_meV_per_atom": 9}, "structure": {"cell": {"a": 6.885, "b": 14.626, "c": 7.241}, "sites": [["Cs", "4c", 0, 0.0588, 0.25], ["Cs", "4c", 0, 0.7447, 0.25], ["Po", "4c", 0, 0.3919, 0.25], ["O", "4c", 0, 0.2623, 0.25], ["F", "16h", 0.2265, 0.3922, 0.0419]], "relaxed_in": "r²SCAN", "before_relaxation": {"source": "a guess, made by putting other elements into another crystal's structure, with its cell estimated from like compounds, by learned potentials and a fit to DFT's volumes", "space_group": "Cmcm", "cell": {"a": 6.774, "b": 14.838, "c": 7.271}, "sites": [["Cs", "4c", 0, 0.0583, 0.25], ["Cs", "4c", 0, 0.7436, 0.25], ["Po", "4c", 0, 0.3932, 0.25], ["O", "4c", 0, 0.2646, 0.25], ["F", "16h", 0.2329, 0.3923, 0.0442]]}}, "notes_on_the_results": {"notes": ["The strongest bonds, judged by their lengths, form a three-dimensional network, which would be layers without the Cs–F bonds of 3.43 Å or more.", "The formation energy is relative to bcc Cs, simple cubic Po, O₂ molecules and F₂ molecules.", "The PoO₂ in the mixture lies 73 meV per atom below a measured form, which is in space group Fm-3m (COD 1534201).", "The relaxed crystal is itself among the listed phases, one built by analogy with a form of Cs₂TeOF₄.", "No moments survive from a start with parallel spins.", "The band gap is indirect, from Γ to a point near k = (0, 1, 0.33). The least direct gap lies at a point near k = (0, 1, 0.3). Here k is in the reciprocal axes of the conventional cell."]}, "run_times": {"relaxation_and_ground_state": ["The learned potential PET-MAD, first guess at the structure, which DFT may not use (16 atoms): 9 s on 4 vCPUs (AMD EPYC).", "Our DFT code, r²SCAN single point, 3 runs (16 atoms): from 20 s (3×3×3 k-mesh) to 62 s (120 k-points) on 4 vCPUs (Intel Xeon), summing to 2.3 min.", "Our DFT code, r²SCAN relaxation (16 atoms, 36 k-points, 7 steps): 32 s on 16 vCPUs (Intel Xeon).", "Our DFT code, r²SCAN single point with band energies (16 atoms, 36 k-points, bands at 52 k-points): 13 s on 16 vCPUs (Intel Xeon).", "Our DFT code, r²SCAN single point with band energies (16 atoms, 36 k-points, bands at 16 k-points): 35 s on 4 vCPUs (Intel Xeon).", "Our DFT code, r²SCAN+SOC single point with band energies, 2 runs (16 atoms, 3×3×3 k-mesh): 64 s (bands at 13 k-points) and 7.6 min (with a search for the band edges over many further k-points) on 16 vCPUs (Intel Xeon).", "Together these used 2.7 vCPU-hours."]}}